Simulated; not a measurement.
{"formula": "K2TcI4Br2", "space_group": "C2/m", "property": "relaxed structure and formation energy", "method": {"name": "r²SCAN+rVV10", "program": "dft"}, "notes": ["The values with spin–orbit coupling rest on a further run, with no atom moved and the spins started along c. All the others leave it out.", "The hull is built from a list of measured and predicted phases of these elements, in the same method. Most of those were relaxed by a learned potential and then loosely by DFT, which in a few left the potential's cell as it was.", "In our tests the cohesive energies of 22 transition metals missed by 0.4 eV per atom on average, and a compound carries its elements' errors in proportion.", "The density takes Tc's mass number as 98.", "A label such as I1 counts that element's sites, in the structure's order.", "The formation energy is relative to bcc K, hcp Tc, solid I₂ and solid Br₂.", "Our list of phases has no other structure of this formula, so none was compared.", "Technetium has no stable isotope, so this crystal is radioactive.", "Its gap is called direct or indirect in the zone of the magnetic cell, which is twice as large as the crystal's primitive cell and folds its bands.", "Without a U, the gap in r²SCAN+rVV10 of a compound with moments on an open d shell can be several times too narrow.", "r²SCAN+rVV10 can choose the wrong magnetic order, or give one to a crystal that really has none."], "values": {"formation_energy_eV_per_atom": -1.018, "energy_above_hull_meV_per_atom": 6, "cohesive_energy_eV_per_atom": 2.94, "band_gap_eV": 1.19, "gap_is_direct": true, "least_direct_gap_eV": 1.19, "density_g_per_cm3": 4.4, "volume_Å3_per_atom": 35.36, "magnetic_order": "antiferromagnetic", "kind_of_order_is_decided_in_this_method": true, "net_moment_μB_per_formula_unit": 0.0, "formation_energy_with_spin_orbit_eV_per_atom": -1.009, "band_gap_with_spin_orbit_eV": 1.13, "dimensions_of_bonding": 3, "is_polar": false, "nearest_neighbours_Å": {"Tc–Br": 2.52, "Tc–I": 2.73, "K–Br": 3.39}, "neighbours": {"K": "2 Br at 3.39 Å and 8 I at 3.72 to 4.03 Å", "Tc": "2 Br at 2.52 Å and 4 I (2 at 2.73 and 2 at 2.75 Å) [TcBr₂I₄ octahedron]", "I1": "1 Tc at 2.75 Å and 4 K (2 at 3.72 and 2 at 3.76 Å)", "I2": "1 Tc at 2.73 Å and 4 K (2 at 3.74 and 2 at 4.03 Å)", "Br": "1 Tc at 2.52 Å and 2 K at 3.39 Å"}, "lowest_mixture_of_other_formulas": [{"formula": "K2TcI6", "space_group": "P2_1/c", "share_of_atoms": 0.667, "formation_energy_eV_per_atom": -0.9, "structure_is_from": "the Materials Project"}, {"formula": "K2TcBr6", "space_group": "P2_1/c", "share_of_atoms": 0.333, "formation_energy_eV_per_atom": -1.272, "structure_is_by_analogy": true}], "energy_above_that_mixture_meV_per_atom": 6}, "structure": {"cell": {"a": 10.25, "b": 11.453, "c": 7.442, "beta": 133.24}, "sites": [["K", "4h", 0, 0.226, 0.5], ["Tc", "2a", 0, 0, 0], ["I", "4g", 0, 0.2401, 0], ["I", "4i", 0.2984, 0, 0.4941], ["Br", "4i", 0.1937, 0, 0.9049]], "relaxed_in": "r²SCAN+rVV10", "before_relaxation": {"source": "a calculated one from the Alexandria database", "space_group": "C2/m", "cell": {"a": 13.463, "b": 8.008, "c": 8.088, "beta": 126.79}, "sites": [["K", "4i", 0.2484, 0, 0.7704], ["Tc", "2a", 0, 0, 0], ["I", "8j", 0.0341, 0.2425, 0.2716], ["Br", "4i", 0.2313, 0, 0.1708]]}}, "notes_on_the_results": {"notes": ["DFT reaches this structure both by itself and after a learned potential has taken the relaxation's first steps. No distortion of lower symmetry was looked for, except any that an order of spins or orbitals brings, so the crystal may be unstable against one."], "on_the_method": {"known_error": "On compounds with a large volume per atom in our tests, it missed measured formation enthalpies by 0.06 eV per atom and volumes by 1.7% on average. Its competing phases and elements may have used any of our builds. Put on one zero, their energies agreed within 0.13 meV per atom in nine of ten, but about one magnetic run in fifty ended in another state."}}, "run_times": {"relaxation_and_ground_state": ["The learned potential PET-MAD, first guess at the structure, which DFT may not use (9 atoms): 15 s on 4 vCPUs (AMD EPYC).", "r²SCAN+rVV10 single point, 8 runs: from 9 s (9 atoms, 24 k-points, light settings) to 23 s (18 atoms, 12 k-points, spin-polarised, light settings) on 4 vCPUs (Intel Xeon), summing to 2.3 min.", "r²SCAN+rVV10 single point, 4 runs (18 atoms, spin-polarised, light settings): from 6 s (15 k-points) to 10 s (18 k-points) on 16 vCPUs (Intel Xeon), summing to 33 s.", "r²SCAN+rVV10 relaxation, 6 runs (spin-polarised): from 9 s (9 atoms, 16 k-points, 5 steps) to 95 s (18 atoms, 64 k-points, 7 steps) on 16 vCPUs (Intel Xeon), summing to 4.3 min.", "r²SCAN+rVV10 single point with band energies, 3 runs (18 atoms, spin-polarised): from 18 s (12 k-points, bands at 10 k-points) to 1.7 min (64 k-points, bands at 100 k-points) on 16 vCPUs, summing to 2.4 min.", "r²SCAN+rVV10+SOC single point with band energies (18 atoms, 12 k-points, bands at 10 k-points): 54 s on 16 vCPUs (Intel Xeon).", "Together these used 2.3 vCPU-hours."]}}